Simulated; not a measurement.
{"formula": "Mg3CdTe4", "space_group": "P-43m", "property": "a dopant's or impurity's charge states, levels and formation energy", "of": {"defect": "Ba on Cd's site"}, "series": ["Guests on Cd's site in Mg3CdTe4 (P-43m)", "Ba on Cd's site in different crystals"], "results": {"r²SCAN+rVV10": {"method": {"name": "r²SCAN+rVV10 supercell at one k-point, searched from several starting structures in PBEsol, corrected for its size, and set against HSE06's band edges", "program": "VASP 6.6.1 for the supercells and the alignment of the band edges, and our DFT code for the host's permittivities, gap in HSE06 and competing phases, with our own scripts for the search, the relaxations and the size correction", "known_error": "As it's run here, against 16 measured levels of s and p elements on a site (12 in Si or Ge), this method was 0.09 eV off on average, or 7% of the gap (34% at worst), where guessing mid-gap is 31% off. That passed our mark. It gave no value for 2 more. The tests of the method as it's run here weren't blind: the calculation, and our rules for which values count, were refined after results on those cases had been seen, though nothing was fitted to them. Formation energies were checked only for 8 interstitial 3d metals in Si, and were 0.43 eV (16%) from measured ones on average, and mostly too low.", "formation_energies": "They are VASP's, and aren't shifted to our DFT code's, since no repeat in that code gave one. Only one of the host's elements is set by our DFT code's formation energy of the host. VASP's PAW files here are lighter, and on 247 binary compounds such files' formation energies differed from our DFT code's by 2% on average, but by up to 0.6 eV an ion in oxides."}, "values": {"stable_charges": null, "transition_levels": null, "formation_energy_with_fermi_level_at_valence_band_top_eV": null, "formation_energy_with_fermi_level_in_mid_gap_eV": null}}, "HSE06": {"method": {"name": "HSE06 supercell at one k-point, with the atoms relaxed from where r²SCAN+rVV10 left them after a search in PBEsol, and corrected for its size", "program": "Our DFT code, after the semilocal runs in VASP 6.6.1, with our own scripts for the search, the relaxations and the size correction", "known_error": "As it's run here, against 18 measured levels of s and p elements on a site (13 in Si or Ge), this method was 0.08 eV off on average, or 9% of the gap (36% at worst), and mostly too high, where guessing mid-gap is 32% off. That passed our mark. The tests of the method as it's run here weren't blind: the calculation, and our rules for which values count, were refined after results on those cases had been seen, though nothing was fitted to them."}, "values": {"stable_charges": null, "transition_levels": null}}, "DD-RSH-CAM": {"method": {"name": "DD-RSH-CAM supercell at one k-point, with the atoms relaxed from where r²SCAN+rVV10 left them after a search in PBEsol, and corrected for its size", "program": "Our DFT code, after the semilocal runs in VASP 6.6.1, with our own scripts for the search, the relaxations and the size correction", "known_error": "As it's run here, against 16 measured levels of s and p elements on a site (13 in Si or Ge), this method was 0.10 eV off on average, or 10% of the gap (42% at worst), and mostly too high, where guessing mid-gap is 31% off. That passed our mark. It gave no value for 2 more. The tests of the method as it's run here weren't blind: the calculation, and our rules for which values count, were refined after results on those cases had been seen, though nothing was fitted to them."}, "values": {"stable_charges": null, "transition_levels": null}}}, "explaining_quantities": {"about": "These are for the first supercell, and the charges that came out stable, except those whose energy is only an estimate. Each functional relaxes from the last one's structure, and stops once it's predicted to gain under 8 meV more (16 in r²SCAN, after its first step), so distances may be a few hundredths of an Å off its own minimum, or still the last one's. One k-point can split bonds that should be equal, by as much as 6% for a soft centre in a narrow gap, and so a splitting of that size doesn't show a real distortion. A guest's move off its site may be false too. Orbitals are Kohn–Sham ones at the supercell's one k-point, which misses the band edges, and count from that functional's own valence-band top with no correction for the cell's charge, so they aren't transition levels. The nearest atoms needn't all be bonded.", "host_band_edges_on_r²SCAN+rVV10's_structure_with_the_mean_potentials_aligned": {"r²SCAN+rVV10": {"valence_band_top_eV": 0.0, "conduction_band_bottom_eV": 2.4}, "HSE06": {"conduction_band_bottom_eV": 2.46}}, "r²SCAN+rVV10": {"moments_and_shares": "within VASP's atomic spheres", "nearest_atoms_of_the_replaced_atom_Å": {"Te": [2.83, 2.83, 2.83, 2.83]}, "by_charge": {"+1": {"is_settled": false, "nearest_atoms_Å": {"Te": [3.27, 3.28, 3.28, 3.31]}, "guest_off_its_site_Å": 0.48, "largest_move_of_a_host_atom_Å": 0.96, "percent_of_the_trapped_carrier_on_the_guest": 5}, "0": {"is_settled": false, "no_atom_moved_in_this_functional": true, "nearest_atoms_Å": {"Te": [3.26, 3.27, 3.27, 3.28]}, "guest_off_its_site_Å": 0.05, "largest_move_of_a_host_atom_Å": 0.47, "the_cell's_moment_μB": 0, "highest_filled_orbital": {"eV": -0.08, "percent_on_the_guest": 4}, "lowest_empty_orbital": {"eV": 3.26, "percent_on_the_guest": 2}}}}, "HSE06": {"moments_and_shares": "Hirshfeld's and Voronoi's, in our DFT code", "nearest_atoms_of_the_replaced_atom_Å": {"Te": [2.83, 2.83, 2.83, 2.83]}, "by_charge": {"0": {"is_settled": false, "nearest_atoms_Å": {"Te": [3.24, 3.24, 3.25, 3.25]}, "guest_off_its_site_Å": 0.04, "largest_move_of_a_host_atom_Å": 0.45, "the_cell's_moment_μB": 0, "highest_filled_orbital": {"eV": -0.13, "percent_on_the_guest": 4}, "lowest_empty_orbital": {"eV": 3.72, "percent_on_the_guest": 3}}}}, "DD-RSH-CAM": {"moments_and_shares": "Hirshfeld's and Voronoi's, in our DFT code", "nearest_atoms_of_the_replaced_atom_Å": {"Te": [2.84, 2.84, 2.84, 2.84]}, "by_charge": {"+2": {"is_settled": false, "nearest_atoms_Å": {"Te": [3.34, 3.34, 3.35, 3.36]}, "guest_off_its_site_Å": 0.88, "largest_move_of_a_host_atom_Å": 0.99, "the_cell's_moment_μB": 0, "highest_filled_orbital": {"eV": -0.25, "percent_on_the_guest": 1}, "lowest_empty_orbital": {"eV": 1.07, "percent_on_the_guest": 5}}, "+1": {"is_settled": false, "nearest_atoms_Å": {"Te": [3.27, 3.28, 3.32, 3.32]}, "guest_off_its_site_Å": 0.79, "largest_move_of_a_host_atom_Å": 0.86, "the_cell's_moment_μB": 1, "moment_on_the_guest_μB": 0.06, "highest_filled_orbital": {"eV": -0.08, "percent_on_the_guest": 7}, "lowest_empty_orbital": {"eV": 0.83, "percent_on_the_guest": 5}}, "0": {"is_settled": false, "nearest_atoms_Å": {"Te": [3.25, 3.26, 3.26, 3.27]}, "guest_off_its_site_Å": 0.05, "largest_move_of_a_host_atom_Å": 0.45, "the_cell's_moment_μB": 0, "highest_filled_orbital": {"eV": -0.13, "percent_on_the_guest": 5}, "lowest_empty_orbital": {"eV": 4.33, "percent_on_the_guest": 4}}}}}, "structure": {"host": {"relaxed_in": "r²SCAN+rVV10", "relaxed_by": "our DFT code", "cell": {"a": 6.458}, "sites": [["Mg", "3c", 0, 0.5, 0.5], ["Cd", "1a", 0, 0, 0], ["Te", "4e", 0.2529, 0.2529, 0.2529]], "starting_structure": "an ordered model of a disordered alloy, made by putting other elements into a structure from the Materials Project or the Crystallography Open Database and relaxing it with the learned potential PET-OMat"}, "defect_in_r²SCAN+rVV10": {"supercell_vectors_Å": [[6.458, -6.458, 6.458], [6.458, -6.458, -6.458], [6.458, 12.917, 0.0]], "the_16_nearest_atoms_from_the_guest_by_charge_Å": {"+1, not settled": [["Te", -2.05, -2.09, 1.46], ["Te", -2.03, 1.47, -2.11], ["Te", 1.47, -2.06, -2.09], ["Te", 1.95, 1.94, 1.85], ["Mg", -0.3, 3.14, 3.14], ["Mg", 3.18, -0.32, 3.12], ["Mg", 3.17, 3.14, -0.41], ["Mg", -3.56, -0.34, 2.97], ["Mg", -3.57, 2.95, -0.37], ["Mg", -0.3, -3.58, 2.98], ["Mg", 2.99, -3.59, -0.37], ["Mg", -0.3, 2.98, -3.63], ["Mg", 3.0, -0.35, -3.61], ["Te", -1.87, 4.45, 1.27], ["Te", -1.85, 1.29, 4.48], ["Te", 1.33, -1.86, 4.47]], "0, not settled": [["Te", 1.91, 1.88, 1.86], ["Te", -1.9, -1.94, 1.83], ["Te", -1.87, 1.83, -1.96], ["Te", 1.85, -1.89, -1.95], ["Mg", -3.31, 3.23, -0.08], ["Mg", 0.02, 3.28, 3.28], ["Mg", -3.31, -0.07, 3.27], ["Mg", 3.31, -0.02, 3.28], ["Mg", 3.31, -3.3, -0.09], ["Mg", 3.31, 3.3, -0.03], ["Mg", -0.03, -3.35, 3.27], ["Mg", -0.01, 3.28, -3.38], ["Mg", -3.33, -3.36, -0.04], ["Mg", 3.31, -0.05, -3.38], ["Mg", -3.33, -0.02, -3.38], ["Mg", 0.0, -3.35, -3.38]]}}}, "notes": {"on all the methods": ["Charges from +2 to −2 were calculated, in a supercell of 48 atoms whose images lie 11.2 Å apart. There, at one mean-value k-point, away from Γ, VASP relaxed 16 defect structures with PBEsol, and then, with r²SCAN+rVV10, the best at each charge that the defect held. A relaxation stops, often at its first step in the second functional, once it is predicted to gain under 4 meV more in the first or 8 meV in the second (16 after its first step), and that gain is counted. One that runs out of steps may have up to 50 meV left. The size correction (after Kumagai and Oba) uses a static permittivity of 7.9.", "An electron that might trap itself beside it wasn't sought.", "Only the nearest neighbours are listed, so longer bonds may be left out.", "Every value leaves out spin–orbit coupling, which in r²SCAN+rVV10 narrows the host's gap by 0.26 eV (11%).", "The host was relaxed with its symmetry kept. On a coarser k-mesh that both codes took, VASP's gap with the supercell's PAW files differs from our DFT code's in HSE06 by −0.081 eV (−3.0%), and in DD-RSH-CAM by −0.085 eV (−2.5%). The conduction-band bottom is set by our DFT code's gap, so depths below it from VASP's cells would change by as much against VASP's own.", "DD-RSH-CAM's share of exact exchange comes from the electronic permittivity in r²SCAN, and wasn't made self-consistent. Fitted to the screening in the random-phase approximation on r²SCAN's bands, its inverse range is 1.11 Å⁻¹.", "The search can miss a lower structure. In the quickest 59 settled defects of a random sample, twelve further random starting structures at each charge that they held lowered the least energy at some Fermi level by over 0.1 eV in 8, in r²SCAN's first supercell, and by up to 1.3 eV (26% of that gap). This record's search had no such random structures.", "To scale any error here, 0.1 eV is 3.6% of this crystal's gap in HSE06. The tests and other runs of ours that the methods' notes cite mostly used earlier builds of the programs."], "on r²SCAN+rVV10": ["The band edges are HSE06's, by our DFT code, 2.8 eV apart, with the top placed by VASP. Aligned by the mean electrostatic potential, HSE06's valence-band top lies 0.29 eV below r²SCAN+rVV10's, and its conduction-band bottom 0.06 eV above r²SCAN+rVV10's, whose gap is 2.40 eV with the supercell's settings. Unless it is said below, a deep level stays put while those edges move, so its depth changes by that edge's shift.", "The defect's levels aren't settled, since at a charge of +2 and −2 a rearrangement reached the far half of the cell. Started from the same rearrangement, the perfect supercell gains nothing that matters in PBEsol, so the rearrangement is the defect's own, and reaches too far for this cell.", "The study goes on without counting those runs of the defect, so none of the numbers below is settled. That leaves no calculated state at a charge of −2, though one there may be stable. It may lie far lower, so any formation energy below may be far too high, and any charge beyond those that were calculated is a guess. As the Fermi level rises through the gap, the defect's charge goes from +1 to 0. (+1/0) lies 0.26 eV above the valence-band top and 2.49 eV below the conduction-band bottom: its hole traps itself on a single Te (one with 1 Ba and 3 Mg neighbours). That comes from the closed shell's own orbital, counted from the band edge, which avoids the self-interaction that spreads such a carrier. This level moves with that edge, so HSE06's shift is no part of its depth. This study doesn't try the perfect crystal, which may trap a hole as deeply by itself.", "At a charge of 0, it has 4 Te at 3.27 Å, where Cd had 4 Te at 2.83 Å. At a charge of +1 the defect has the trapped hole. 51% of its orbital is on one Te, with 13% on another Te nearby. The first Te's 3 bonds to Mg, of 2.75 Å, lengthen by between 0.09 and 0.11 Å, and its bond to Ba, of 3.26 Å, lengthens by 0.05 Å. The Te moves 0.33 Å relative to those neighbours.", "Formation energy, not settled: 1.50 eV with the Fermi level in mid-gap (1.23 eV at the valence-band top and 1.50 eV at the conduction-band bottom), under the conditions of growth that favour the defect most, with chemical potentials, counted from the elements at 0 K, of −3.20 eV for Ba and 0.00 eV for Cd, in equilibrium with solid CdTe from the Materials Project, solid MgTe from the Materials Project and solid Ba₂MgTe₃ from Alexandria. These energies put the crystal 1 meV per atom above its competing phases of other formulas, which is within the functional's error, so it is taken as level with them, which narrows the chemical potentials' range or fixes them.", "At a charge of +1 the defect can capture an electron from the conduction-band bottom, which frees 2.49 eV. Its luminescence isn't settled, since its levels aren't, so these numbers are only for information. The atoms then move, by 8.5 amu^½ Å in mass-weighted distance, and give 0.29 eV to phonons, so the emission peaks at 2.20 eV. Of that relaxation, 0.07 eV is the correction for the cell's size, mostly for the ions' polarisation beyond it. The motion and its forces are only those within the cell. By the forces that set off that motion, the phonons' mean energy is 22 meV, and so the Huang–Rhys factor is 13. That makes the band 0.19 eV wide at half its height in the cold, and 0.30 eV at 300 K. The two states' parabolas cross 4.2 eV up, which is the classical barrier to capture without light. Any error in HSE06's gap passes into these energies.", "At a charge of +2 and −2 at least one starting structure didn't settle, or moved atoms too far out for this cell, and is left out.", "These further numbers aren't settled. States at a charge of +2 and −2 aren't counted, since a rearrangement reached the far half of the cell. If they are counted, then by r²SCAN+rVV10's own states, at +2, +1, 0 and −2, without the trapped one, (+2/0) lies 0.08 eV above the valence-band top, and the uncounted state at a charge of −2 misses being stable by 0.85 eV.", "The chemical potentials rest on energies at 0 K in r²SCAN+rVV10, by our DFT code, of the elements, the host and any competing phases, each relaxed within its symmetry and searched for lower magnetic states in small cells. Those phases were picked from lists of known and predicted crystals by earlier calculations and learned potentials' estimates, so one may have been missed. Unmeasured cells that seem to be only the host with a little of the guest weren't counted.", "The formation energy depends only on the difference between the two chemical potentials, and other pairs may give the same.", "The potentials depend on a compound of which our lists have no measured structure. If it isn't really so stable, the defect would usually cost less."], "on HSE06": ["The defect's levels aren't settled, since at a charge of +2 and −2 a rearrangement reached the far half of the cell. Started from the same rearrangement, the perfect supercell gains nothing that matters in PBEsol, so the rearrangement is the defect's own, and reaches too far for this cell. The study goes on without counting those runs of the defect, so none of the numbers below is settled. That leaves no calculated state at a charge of −2, though one there may be stable. It may lie far lower, so any formation energy below may be far too high, and any charge beyond those that were calculated is a guess.", "Our DFT code then relaxed the perfect cell and six of the defect's structures in HSE06, on the same lattice but without dispersion forces. The perfect cell's atoms hardly moved. The valence-band top and the gap of 2.75 eV are HSE06's by our DFT code for the crystal's own cell, whose atoms were relaxed likewise, but on a k-mesh and with its symmetry kept. That hardly changed the gap.", "At each structure's end our DFT code searched for a lower electronic state, with the net spin free. The atoms were held in that search, so it can miss a state that is lower only once they have moved. For the states that count it found none more than 0.03 eV lower.", "The states that are counted give no level in the gap.", "Counting from the valence-band top, the study from r²SCAN+rVV10's energies, in the same gap, has (+1/0) at 0.26 eV. That study's energy at a charge of +1 isn't plain r²SCAN's, whose self-interaction tends to spread a carrier. The trapped hole's energy is taken from its orbital, as calculated in the same structure without that carrier.", "At a charge of 0, it has 4 Te at 3.25 Å, where Cd had 4 Te at 2.83 Å.", "The defect's own relaxation in HSE06 gained 0.01 eV at +1 and 0.00 eV at 0.", "At a charge of +2 and −2 at least one starting structure didn't settle, or moved atoms too far out for this cell, and is left out.", "These further numbers aren't settled. States at a charge of +2 and −2 aren't counted, since a rearrangement reached the far half of the cell before the hybrid's own relaxation. A state at a charge of +2 isn't counted, since a carrier is held only weakly or loosely, and a distortion that wasn't calculated might trap it. If they are counted, then by HSE06's own states, at +2, +1, 0 and −2, (+2/0) lies 0.10 eV above the valence-band top, the uncounted state at a charge of −2 misses being stable by 0.96 eV and the uncounted state at a charge of +2 misses being stable by 0.53 eV. The energy of so spread a hole depends on the cell. At its one k-point, the perfect crystal's highest filled level lies 0.29 eV below the valence-band top, and the hole gains up to 0.08 eV by exchange with itself."], "on DD-RSH-CAM": ["The defect's levels aren't settled, since at a charge of +2 and −2 a rearrangement reached the far half of the cell. Started from the same rearrangement, the perfect supercell gains nothing that matters in PBEsol, so the rearrangement is the defect's own, and reaches too far for this cell. The study goes on without counting those runs of the defect, so none of the numbers below is settled. That leaves no calculated state at a charge of −2, though one there may be stable. It may lie far lower, so any formation energy below may be far too high, and any charge beyond those that were calculated is a guess.", "Our DFT code then relaxed the perfect cell and six of the defect's structures in DD-RSH-CAM, on the same lattice but without dispersion forces. The perfect cell's atoms moved by up to 0.01 Å, which gained 0.00 eV, and the defect's structures were given the same moves beforehand. The valence-band top and the gap of 3.36 eV are DD-RSH-CAM's by our DFT code for the crystal's own cell, whose atoms were relaxed likewise, but on a k-mesh and with its symmetry kept. That narrowed the gap by 0.01 eV. DD-RSH-CAM's share of exact exchange falls from 100% at short range to 18% at long range, which is the inverse of the crystal's electronic permittivity, and is half way between at 0.4 Å.", "At each structure's end our DFT code searched for a lower electronic state, with the net spin free. The atoms were held in that search, so it can miss a state that is lower only once they have moved. At a charge of +2 the state that counts is that search's, with opposed moments and no net spin, and lies 0.31 eV below the state with no net spin from which the search began, which is part of its gain on relaxing.", "As the Fermi level rises through the gap, the defect's charge goes from +2 to +1, then 0. (+2/+1) lies 0.04 eV above the valence-band top and 3.32 eV below the conduction-band bottom. (+1/0) lies 0.16 eV above the valence-band top and 3.19 eV below the conduction-band bottom.", "Counting from the valence-band top, the study from r²SCAN+rVV10's energies, in HSE06's gap of 2.8 eV, has (+1/0) at 0.26 eV. That puts (+1/0) 2.49 eV below HSE06's conduction-band bottom. That study's energy at a charge of +1 isn't plain r²SCAN's, whose self-interaction tends to spread a carrier. The trapped hole's energy is taken from its orbital, as calculated in the same structure without that carrier.", "At a charge of 0, it has 4 Te at 3.26 Å, where Cd had 4 Te at 2.84 Å. At a charge of +1, with one unpaired electron and 56% of the atoms' spin on two Te, it has 4 Te at 3.27 to 3.32 Å, where Cd had 4 Te at 2.84 Å, and lies 0.8 Å off the site, and 2 Te atoms have moved 0.8 to 0.9 Å away from the defect's site. At a charge of +2, it has 4 Te at 3.35 Å, where Cd had 4 Te at 2.84 Å, and lies 0.9 Å off the site, and 2 Te atoms have moved 0.9 to 1.0 Å away from the defect's site.", "The defect's own relaxation in DD-RSH-CAM gained 0.32 eV at +2, 0.01 eV at +1 and 0.01 eV at 0.", "At a charge of +1 the defect can capture an electron from the conduction-band bottom, which frees 3.19 eV. Its luminescence isn't settled, since its levels aren't, so these numbers are only for information. The atoms then move, by 14.0 amu^½ Å in mass-weighted distance, and give 0.35 eV to phonons, so the emission peaks at 2.84 eV. Of that relaxation, 0.07 eV is the correction for the cell's size, mostly for the ions' polarisation beyond it. The motion and its forces are only those within the cell. By the forces that set off that motion, the phonons' mean energy is 16 meV, and so the Huang–Rhys factor is 23. That makes the band 0.18 eV wide at half its height in the cold, and 0.32 eV at 300 K. The two states' parabolas cross 5.7 eV up, which is the classical barrier to capture without light. Any error in DD-RSH-CAM's gap passes into these energies.", "At a charge of +2 and −2 at least one starting structure didn't settle, or moved atoms too far out for this cell, and is left out. That near the valence-band top, and at so high a charge, (+2/+1) may not lie in the gap at all, given the error of the correction for the cell's size.", "These further numbers aren't settled. States at a charge of +2 and −2 aren't counted, since a rearrangement reached the far half of the cell before the hybrid's own relaxation. If they are counted, then by DD-RSH-CAM's own states, at +2, +1, 0 and −2, (+2/0) lies 0.38 eV above the valence-band top, and the uncounted state at a charge of −2 misses being stable by 0.56 eV.", "This Ba has no valence electron left to give once the defect's charge is 0, so at +2 the further holes are on the host's atoms."]}, "run_times": ["HSE06 single point, with a search for lower states, in our DFT code (48 atoms): 160 s on 8 vCPUs (AMD EPYC).", "HSE06 relaxation, with a search for lower states, in our DFT code, 7 runs (48 atoms): 78 to 1,480 s each on 8 vCPUs (AMD EPYC, Intel Xeon).", "HSE06 band edges of the host in our DFT code (8 atoms): 6 s on 16 vCPUs (AMD EPYC).", "HSE06 relaxation of the host's own cell in our DFT code (8 atoms): 12 s on 8 vCPUs (Intel Xeon).", "HSE06 band edges of the host in our DFT code (8 atoms): 13 s on 8 vCPUs (Intel Xeon).", "DD-RSH-CAM single point, with a search for lower states, in our DFT code, 2 runs (48 atoms): 216 to 323 s each on 8 vCPUs (AMD EPYC, Intel Xeon).", "DD-RSH-CAM relaxation, with a search for lower states, in our DFT code, 9 runs (48 atoms): 153 to 1,264 s each on 8 vCPUs (AMD EPYC, Intel Xeon).", "DD-RSH-CAM band edges of the host in our DFT code (8 atoms): 9 s on 16 vCPUs (AMD EPYC).", "DD-RSH-CAM relaxation of the host's own cell in our DFT code (8 atoms): 51 s on 8 vCPUs (Intel Xeon).", "DD-RSH-CAM band edges of the host in our DFT code (8 atoms): 52 s on 8 vCPUs (Intel Xeon)."]}